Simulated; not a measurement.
{"formula": "YAg2GaS4", "space_group": "P1", "property": "point defect", "of": {"defect": "Y vacancy", "site": ["Y", "1a", 0.8565, 0.0787, 0.4417]}, "method": {"name": "HSE06 supercell at one k-point, with the atoms held where r²SCAN left them after a search in PBEsol, and corrected for its size", "program": "VASP 6.6.1, with our DFT code for the band gap and the permittivities, and pydefect 0.10.1 for the correction"}, "notes": ["Only the nearest neighbours are listed, so longer bonds may be left out.", "The remaining notes are on the crystal's structure and ground state.", "r²SCAN puts Cu's and Ag's filled d levels too high, so such a compound's gap is typically 0.6 to 1.1 eV too narrow, and can close."], "caution": "Some of these results are doubtful; see the notes after them.", "values": {"host_band_gap_eV": 1.76, "stable_charges": [1, 0, -1, -3], "further_charges_may_be_stable": true, "transition_levels": [{"charges": "+1/0", "above_valence_band_eV": 0.73, "below_conduction_band_eV": 1.03}, {"charges": "0/-1", "above_valence_band_eV": 0.73, "below_conduction_band_eV": 1.02}, {"charges": "-1/-3", "above_valence_band_eV": 0.93, "below_conduction_band_eV": 0.83}]}, "structure": {"cell": {"a": 7.535, "b": 7.786, "c": 7.801, "alpha": 103.25, "beta": 109.99, "gamma": 112.96}, "sites": [["Ag", "1a", 0, 0, 0], ["Ag", "1a", 0.2212, 0.9388, 0.4368], ["Ag", "1a", 0.4782, 0.1818, 0.1636], ["Ag", "1a", 0.7244, 0.4127, 0.9578], ["Y", "1a", 0.3793, 0.5927, 0.9736], ["Y", "1a", 0.8565, 0.0787, 0.4417], ["Ga", "1a", 0.4332, 0.5495, 0.5205], ["Ga", "1a", 0.9695, 0.5799, 0.5732], ["S", "1a", 0.2873, 0.372, 0.1832], ["S", "1a", 0.3479, 0.3088, 0.6533], ["S", "1a", 0.3521, 0.7784, 0.6914], ["S", "1a", 0.4241, 0.8868, 0.2559], ["S", "1a", 0.812, 0.7776, 0.6268], ["S", "1a", 0.8255, 0.7899, 0.1558], ["S", "1a", 0.8793, 0.3556, 0.2738], ["S", "1a", 0.929, 0.3911, 0.7578]], "relaxed_in": "r²SCAN", "starting_structure": "a calculated one from the Alexandria database"}, "ground_state": {"method": "r²SCAN", "program": "our DFT code", "energy_above_hull_meV_per_atom": 92, "magnetic_order": "none"}, "notes_on_the_results": {"notes": ["Charges from +1 to −3 were calculated, in a supercell of 64 atoms whose images lie 12.2 Å apart. There, at one mean-value k-point, away from Γ, VASP relaxed 46 defect structures with PBEsol, and then, with r²SCAN, the best at each charge that the defect held. A relaxation stops, often at its first step in the second functional, once it is predicted to gain under 4 meV more in the first or 8 meV in the second, and that gain is counted. One that runs out of steps may have up to 50 meV left. The size correction (after Kumagai and Oba) uses a static permittivity of 10.6 to 13.5 by axis. Of two sites it is on the one that is lowest at a charge of −3, by 0.01 eV in PBEsol. Its other charges were started only there, and on another site its levels may differ.", "VASP then ran HSE06 on five of the defect's structures and on the perfect cell, with the atoms held. Those are the states that were stable in r²SCAN or might become so, and the hybrid hasn't tested any other charge. The valence-band top is the perfect cell's highest level, moved by r²SCAN's step from its k-point to the true top, and the gap of 1.8 eV is HSE06's by our DFT code.", "As the Fermi level rises through the gap, the defect's charge goes from +1 to 0, then −1, then −3. (+1/0) lies 0.73 eV above the valence-band top and 1.03 eV below the conduction-band bottom. (0/−1) lies 0.73 eV above the valence-band top and 1.02 eV below the conduction-band bottom. (−1/−3) lies 0.93 eV above the valence-band top and 0.83 eV below the conduction-band bottom. It takes more than one electron at once (negative U), and there the charge −2 lies 0.29 eV higher.", "Counting from the valence-band top, the study from r²SCAN's energies, in the same gap, has (+1/0) at 0.33 eV; (0/−3) at 0.92 eV. Not all of that study's levels are settled.", "At a charge of −3, one Ag atom nearby moves 1.7 Å towards the site, and then has 4 S at 2.55 to 2.73 Å and 1 Ag at 3.07 Å, while 2 other Ag atoms move 1.2 Å. At a charge of −1, one S atom nearby moves 1.0 Å towards the site, and then has 1 S at 2.12 Å and 1 Ag at 2.40 Å, while one other S atom moves 0.7 Å towards the site. At a charge of 0, with one unpaired electron and 49% of the atoms' spin on two S and one Ag, one Ag atom nearby moves 1.6 Å towards the site, and then has 3 S at 2.38 to 2.54 Å, while one other Ag atom moves 1.1 Å, and two S have formed a bond of 2.10 Å. At a charge of +1, one Ag atom nearby moves 2.7 Å towards the site, and then has 4 S at 2.45 to 2.80 Å, while one other Ag atom moves 1.4 Å away from the site, and 3 atoms have between them formed 2 S–S bonds of 2.09 to 2.12 Å.", "At a charge of +1, 0 and −1 at least one starting structure didn't settle, or rearranged the whole cell, and is left out. At a charge of −1 or above, the vacancy's holes can bond the anions around it in many ways. So further starting structures brought those anions together, or moved one towards the empty site. The most promising new structures, if any, were also relaxed in r²SCAN, and count where it finds them clearly lower. A still lower one isn't ruled out. Not every starting structure settled in the search for a distortion that traps a hole at a charge of −3, so a lower state at a charge of −2 may have been missed.", "The study in r²SCAN has these doubts, which the hybrid hasn't tested. With the Fermi level at the conduction-band bottom, Ag on Y's site and a distant vacancy of Ag together cost 0.6 eV less, so there this vacancy may turn into such a pair.", "The charge 0 is stable by only 0.01 eV, which is within this method's error, so it may not be stable at all."], "on_the_method": {"known_error": "This sort of defect wasn't checked systematically, but donors' levels deeper than 0.1 eV were 0.3 eV from measured ones on average, and anion vacancies' 0.5 eV."}}, "run_times": {"this_property": ["Our DFT code, r²SCAN single point (16 atoms, 3×3×3 k-mesh): 25 s on 4 vCPUs (Intel Xeon).", "Our DFT code, HSE06 single point (16 atoms, 48 k-points): 3.5 min on 32 vCPUs (Intel Xeon).", "Our DFT code, r²SCAN single point with band energies (16 atoms, 4×4×4 k-mesh, bands at 4 k-points): 21 s on 16 vCPUs (Intel Xeon).", "Our DFT code, r²SCAN DFPT Γ-point phonons, permittivity and Born charges with their ground state (16 atoms, 4×4×4 k-mesh, further k-points of its own for the field's response): 5.7 min on 16 vCPUs (Intel Xeon).", "pydefect, finite-size charge corrections, 64 runs: 2 to 4 s each on 4 vCPUs, summing to 2.7 min.", "Its runs, timed or not, include those on the perfect crystal, and the semilocal search for the defect's structures."]}}